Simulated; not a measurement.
{"formula": "Li2PbMnF6", "space_group": "R3", "property": "orbital make-up of the electronic states", "method": {"name": "r²SCAN+U (U = 1.7 eV on Mn), with Löwdin's projections of the states", "program": "our DFT code", "known_error": "In our tests on eleven compounds of Cr to Ni, VASP's U, which acts on other orbitals than our DFT code's, gave the d states 1 to 9 points more of the valence edge, in one made the lowest empty state another band's, and moved the d states' centre up by up to 0.4 eV and the anion's p down by up to 0.6 in the five where those were compared, while another choice of orbitals often changes a share by 10 to 60% of itself."}, "notes": ["Our DFT code projects the states on free atoms' orbitals, made orthogonal by Löwdin's method, and our own script averages over energy, so counts and shares are approximate.", "A shell's centre is the mean energy of the middle 80% of its filled states, over all its element's atoms, and its marks are the means around their 10% and 90% points. Its count includes its share of the bonds, so a formally empty shell has one too.", "What a shell has below the lowest energy that is counted, as in the 2s bands of N, O and F, is left out, so its count can be short.", "Energies are from the valence-band top, and states are counted down to −12 eV, or −17 for Pb 6s. A shell may have gaps between its marks, so its centre is a mean and needn't be a level. Weight in a distant band can pull a mark far out, and the centre too.", "The U lowers the filled states of the shell that it acts on and raises the empty ones, so these figures depend on its size.", "The shares of the highest filled and the lowest empty state are means over any states that are degenerate with them. Those within 0.3 eV can differ, since a flatter band nearby can outweigh that state.", "The rest of the states lies in shells that aren't named, such as most elements' outer s, or in no orbital, as between the atoms. Most metals' empty p shells aren't projected on, so their neighbours' counts and shares take in part of that weight.", "These states are calculated without spin–orbit coupling, which would split Pb 6p.", "The remaining notes are on the crystal's structure and ground state.", "In our tests on five chlorides and bromides, the gap in r²SCAN with a U was up to 1.5 eV too narrow. We have tested no fluoride, whose gap may be several eV too narrow.", "With spin–orbit coupling a gap in r²SCAN+U is usually too narrow, so it needn't be nearer the real one than the gap without.", "r²SCAN+U can choose the wrong magnetic order, or give one to a crystal that really has none."], "caution": "The crystal's structure or ground state is in some doubt; see the notes after the results.", "values": {"filled_shells": {"Pb 6s": {"electrons_per_atom": 1.9, "centre_eV": -5.14, "lower_mark_eV": -7.3, "upper_mark_eV": -0.9}, "Pb 6p": {"electrons_per_atom": 0.7, "centre_eV": -4.23, "lower_mark_eV": -5.0, "upper_mark_eV": -2.5}, "Mn 3d": {"electrons_per_atom": 5.1, "centre_eV": -1.48, "lower_mark_eV": -4.4, "upper_mark_eV": -0.1}, "F 2p": {"electrons_per_atom": 5.7, "centre_eV": -3.53, "lower_mark_eV": -4.8, "upper_mark_eV": -2.1}}, "shares_within_0.3_eV_of_the_valence_band_top_percent": {"Mn 3d": 65, "F 2p": 32, "Pb 6s": 1, "Pb 6p": 1, "the rest": 2}, "shares_within_0.3_eV_of_the_conduction_band_bottom_percent": {"Pb 6p": 65, "F 2p": 10, "Mn 3d": 1, "Pb 6s": 1, "the rest": 24}, "shares_of_the_highest_filled_state_percent": {"Mn 3d": 61, "F 2p": 33, "Pb 6s": 4, "Pb 6p": 1, "the rest": 1}, "shares_of_the_lowest_empty_state_percent": {"Pb 6p": 65, "F 2p": 9, "Mn 3d": 1, "the rest": 25}}, "structure": {"cell": {"a": 5.402, "c": 14.037}, "sites": [["Li", "3a", 0, 0, 0], ["Li", "3a", 0, 0, 0.4969], ["Pb", "3a", 0, 0, 0.2286], ["Mn", "3a", 0, 0, 0.7089], ["F", "9b", 0.0082, 0.3726, 0.7624], ["F", "9b", 0.0143, 0.5665, 0.2655]], "relaxed_in": "r²SCAN+U (U = 1.7 eV on Mn)", "starting_structure": "a calculated one from the Alexandria database"}, "ground_state": {"method": "r²SCAN+U", "program": "our DFT code", "energy_above_hull_meV_per_atom": 43, "magnetic_order": "antiferromagnetic", "kind_of_order_is_decided_in_this_method": false}, "notes_on_the_results": {"notes": ["The remaining notes are on the crystal's structure and ground state.", "The magnetic order is undecided, since the lowest states are too close to rank with confidence.", "The gap depends on the order: in r²SCAN+U and on the same k-points, another state, with a net moment of 5.0 μB per formula unit, has a gap that is 0.11 eV narrower."]}, "run_times": {"this_property": ["Our DFT code, r²SCAN+U single point with density of states (20 atoms, 100 k-points, 700-point k-mesh for the density of states, spin-polarised): 4.7 min on 16 vCPUs (Intel Xeon)."]}}